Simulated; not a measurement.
{"formula": "Hf6NS", "space_group": "R-3", "property": "plasma frequency and Fermi velocity", "method": {"name": "r²SCAN", "program": "The DFT code and BoltzTraP2 26.3.1", "known_error": "In our tests on 28 metals, its plasma frequencies missed the measured ones by 13% in the median and were mostly too high, most of all in the magnets Fe and FeSn, at 1.7 and 2.6 times the measured."}, "notes": ["BoltzTraP2 interpolated the bands from 604 irreducible k-points. The sums over the Fermi surface are at 300 K, without spin–orbit coupling. The plasma frequency is Drude's, unscreened. All electrons are taken to have one mean free path λ, which isn't calculated. Correlations that make electrons heavier are left out."], "values": {"plasma_frequency_eV": 2.37, "rms_fermi_velocity_1e5_m_per_s": 3.36, "resistivity_times_mean_free_path_1e-16_ohm_m2": 30.3, "lowest_plasma_frequency_eV": 2.11, "highest_plasma_frequency_eV": 2.49, "resistivity_times_mean_free_path_along_best_axis_1e-16_ohm_m2": 27.6, "resistivity_times_mean_free_path_along_worst_axis_1e-16_ohm_m2": 37.3}, "structure": {"cell": {"a": 5.697, "c": 16.255}, "sites": [["Hf", "18f", 0.0057, 0.3486, 0.5907], ["N", "3a", 0, 0, 0], ["S", "3b", 0, 0, 0.5]], "relaxed_in": "r²SCAN", "starting_structure": "a calculated one from the Alexandria database"}, "ground_state": {"method": "r²SCAN", "program": "dft", "energy_above_hull_meV_per_atom": 79, "magnetic_order": "none"}, "notes_on_the_results": {"notes": ["The plasma frequency is 2.49 eV in the ab plane and 2.11 along c, with a root mean square of 2.37. On their own k-mesh, these sums have 0.36 states per eV and atom at the Fermi level.", "The resistivity times λ is 27.6 × 10⁻¹⁶ Ω m² in the ab plane and 37.3 along c, with a harmonic mean of 30.3."]}, "run_times": {"this_property": ["r²SCAN single point with band energies (8 atoms, 7×7×7 k-mesh, bands at 78 k-points): 20 s on 4 vCPUs (Intel Xeon).", "r²SCAN single point with band energies, 4 runs (8 atoms, 7×7×7 k-mesh): from 14 s (bands at 270 k-points) to 18 s (bands at 320 k-points) on 16 vCPUs, summing to 67 s.", "BoltzTraP2, band interpolation and Boltzmann transport, 3 runs (8 atoms, 4 bands): from 2 s (78 irreducible k-points) to 3 s (604 irreducible k-points) on 4 vCPUs (AMD EPYC), summing to 8 s.", "Together these used 20 vCPU-minutes."]}}